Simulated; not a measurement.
{"title": "Mg dissolved in RhAl", "series": ["Guests in RhAl, on the Al site", "Guests in RhAl, on the Rh site", "Mg in intermetallic compounds, on a host atom's site"], "method": "Plane-wave PAW DFT in our DFT code, in a neutral periodic cell of the ideal crystal, of fixed size, at 0 K, with no zero-point energy or spin–orbit coupling. The learned potential PET-OMat-S 1.0 proposed starting structures, and gives none of the values. r²SCAN relaxed them with quicker settings: a 2×2×2 k-mesh, a smearing of 0.2 eV, coarser grids, larger cores for a host's late metals, and plane waves that fade out around 390 eV. r²SCAN's energies are single points at those structures, on a 8×8×8 mesh (interpolated from a coarser one) with that cutoff at 450 eV and a search for lower electronic and magnetic states, and are extrapolated from a smearing of 0.1 eV to none. PBEsol, RPBE and optB86b-vdW gave single points on the coarse mesh, with spin only where r²SCAN has moments and with those structures stretched to each one's own lattice, and take r²SCAN's correction for the mesh.", "definitions": "A solution energy is that of putting one guest atom in the crystal, and is positive where that costs energy. The guest comes from hexagonal close-packed Mg. A removed host atom goes to a reservoir at either of two limits. Each is where the host meets that pure element (face-centred cubic Rh; face-centred cubic Al) or, if that comes first, where the other element's vacancies cost nothing. Each method has its own limits, which are named as in r²SCAN. These are outer bounds, which ignore antisites, the host's other compounds and any that the guest would form. A relaxation volume is by how much the defect would swell a free crystal, from the cell's pressure. The strain energy is roughly what that swelling would take off the solution energy, and hasn't been taken off. A route's highest saddle includes the making of any vacancy, and so is its activation energy in equilibrium, along its easiest direction. Routes and sites that aren't listed aren't compared, and may be lower.", "known_errors": "These solution energies haven't been checked against measurements. In compounds, activation energies were on average 51% off the measured ones, and 9 of 10 were too high. That misses our mark for the values. In tests, a final mesh 1.6 times as dense moved 9 solution energies by 0.03 eV on average (0.9% of their size, and 0.06 eV at most). Cells of twice the size moved 15 solution energies by 0.05 eV on average (1.4% of their size, and 0.19 eV at most). VASP in our DFT code's place moved 9 solution energies by 0.01 eV on average (0.3% of their size, and 0.03 eV at most).", "doubts": ["Some of these results are doubtful; see the notes after them."], "host": {"name": "RhAl", "structure": "CsCl type", "space_group": "Pm-3m (221)", "r²SCAN lattice constants, Å": [2.979, 2.979, 2.979], "r²SCAN bulk modulus, GPa": 213, "supercell": "108 sites, at least 12.64 Å from their images", "formation energy, eV per atom": {"r²SCAN": -1.16, "PBEsol": -1.09, "RPBE": -1.06, "optB86b-vdW": -1.07}, "r²SCAN mean Bader charges, e": {"Rh": -2.15, "Al": 2.15}, "r²SCAN chemical potentials, in eV from the pure elements'": {"Rh-rich (where Al vacancies cost nothing)": {"Rh": -0.2, "Al": -2.13}, "Al-rich (where Rh vacancies cost nothing)": {"Rh": -1.98, "Al": -0.34}}}, "sites": {"on the Rh site": {"solution energy, eV": {"against pure Rh": {"r²SCAN": 2.9, "PBEsol": 2.82, "RPBE": 2.74, "optB86b-vdW": 2.77}, "Rh-rich (where Al vacancies cost nothing)": {"r²SCAN": 2.7, "PBEsol": 2.82, "RPBE": 2.5, "optB86b-vdW": 2.65}, "Al-rich (where Rh vacancies cost nothing)": {"r²SCAN": 0.91, "PBEsol": 0.88, "RPBE": 0.91, "optB86b-vdW": 0.92}}, "agreement": "r²SCAN, PBEsol, RPBE and optB86b-vdW put its value against pure Rh from 2.74 to 2.90 eV, a spread of 6% of r²SCAN's value.", "in r²SCAN": {"guest's nearest atoms' distances, Å": {"Al": [2.66, 2.66, 2.66, 2.66, 2.66, 2.66, 2.66, 2.66], "Rh": [2.95, 2.95, 2.96, 2.96, 2.96, 2.96]}, "guest's Bader charge, e": 1.58, "guest's Bader volume, Å³": 5.0, "guest's moment, μB": 0.0, "relaxation volume, Å³": 5.8, "those distances in the perfect crystal, Å": {"Al": [2.58, 2.58, 2.58, 2.58, 2.58, 2.58, 2.58, 2.58], "Rh": [2.98, 2.98, 2.98, 2.98, 2.98, 2.98]}, "guest's distance from the site, Å": 0.0, "largest move of a host atom, Å": 0.08, "strain energy of the fixed cell, eV": 0.02, "atoms around the guest (x y z from it, Å)": "Al -1.53 1.53 -1.53; Al -1.53 -1.53 -1.53; Al 1.53 1.53 1.53; Al -1.53 1.53 1.53; Al 1.53 -1.53 -1.53; Al 1.53 1.53 -1.53; Al 1.53 -1.53 1.53; Al -1.53 -1.53 1.53; Rh 0.00 0.00 -2.95; Rh 0.00 0.00 2.95; Rh 0.00 2.96 0.00; Rh 0.00 -2.96 0.00; Rh 2.96 0.00 0.00; Rh -2.96 0.00 0.00"}}, "on the Al site": {"solution energy, eV": {"against pure Al": {"r²SCAN": 0.55, "PBEsol": 0.6, "RPBE": 0.52, "optB86b-vdW": 0.47}, "Rh-rich (where Al vacancies cost nothing)": {"r²SCAN": -1.58, "PBEsol": -1.57, "RPBE": -1.37, "optB86b-vdW": -1.55}, "Al-rich (where Rh vacancies cost nothing)": {"r²SCAN": 0.2, "PBEsol": 0.36, "RPBE": 0.22, "optB86b-vdW": 0.18}}, "agreement": "r²SCAN, PBEsol, RPBE and optB86b-vdW put its value against pure Al from 0.47 to 0.60 eV, a spread of 24% of r²SCAN's value.", "in r²SCAN": {"guest's nearest atoms' distances, Å": {"Rh": [2.62, 2.62, 2.63, 2.63, 2.63, 2.63, 2.63, 2.63], "Al": [2.97, 2.97, 2.97, 2.97, 2.97, 2.97]}, "guest's Bader charge, e": 1.61, "guest's Bader volume, Å³": 4.7, "guest's moment, μB": 0.0, "relaxation volume, Å³": 1.8, "those distances in the perfect crystal, Å": {"Rh": [2.58, 2.58, 2.58, 2.58, 2.58, 2.58, 2.58, 2.58], "Al": [2.98, 2.98, 2.98, 2.98, 2.98, 2.98]}, "guest's distance from the site, Å": 0.0, "largest move of a host atom, Å": 0.05, "strain energy of the fixed cell, eV": 0.0, "atoms around the guest (x y z from it, Å)": "Rh -1.52 1.52 1.51; Rh 1.52 1.51 -1.52; Rh 1.51 -1.52 1.51; Rh 1.51 -1.52 -1.52; Rh 1.52 1.52 1.52; Rh -1.52 -1.52 1.51; Rh -1.52 1.52 -1.52; Rh -1.52 -1.51 -1.52; Al 0.00 0.00 2.97; Al 2.97 0.00 0.00; Al 0.00 2.97 0.00; Al 0.00 0.00 -2.97; Al 0.00 -2.97 0.00; Al -2.97 0.00 0.00"}}}, "compared": {"Rh-rich (where Al vacancies cost nothing)": {"lowest of these sites": {"r²SCAN": "Al site", "PBEsol": "Al site", "RPBE": "Al site", "optB86b-vdW": "Al site"}, "each route's highest saddle over the guest on its lowest site, eV": {"by Rh vacancies": {"r²SCAN": 9.61, "PBEsol": 9.81, "RPBE": 8.59, "optB86b-vdW": 9.24}, "by Al vacancies": {"r²SCAN": 2.29, "PBEsol": 2.26, "RPBE": 2.03, "optB86b-vdW": 2.11}}, "lowest of these routes": {"r²SCAN": "by Al vacancies", "PBEsol": "by Al vacancies", "RPBE": "by Al vacancies", "optB86b-vdW": "by Al vacancies"}}, "Al-rich (where Rh vacancies cost nothing)": {"lowest of these sites": {"r²SCAN": "Al site", "PBEsol": "Al site", "RPBE": "Al site", "optB86b-vdW": "Al site"}, "each route's highest saddle over the guest on its lowest site, eV": {"by Rh vacancies": {"r²SCAN": 4.26, "PBEsol": 4.01, "RPBE": 3.83, "optB86b-vdW": 4.04}, "by Al vacancies": {"r²SCAN": 4.07, "PBEsol": 4.19, "RPBE": 3.62, "optB86b-vdW": 3.84}}, "lowest of these routes": {"r²SCAN": "by Al vacancies", "PBEsol": "by Rh vacancies", "RPBE": "by Al vacancies", "optB86b-vdW": "by Al vacancies"}}}, "notes_on_the_results": {"doubts": ["The route by Rh vacancies has doubts, which its own record lists."]}, "run_times": ["r²SCAN relaxation of the perfect supercell, in our DFT code (108 atoms): 87 s on 16 vCPUs (AMD EPYC).", "r²SCAN single points at the full cutoff, on the fine mesh with a search for lower electronic states, and on the coarse mesh, in our DFT code, 3 runs (108 atoms): 45 to 49 s each on one H100.", "single points in PBEsol, RPBE, optB86b-vdW, in our DFT code, 3 runs (108 atoms): 11 to 12 s each on one H100.", "relaxations of a reference crystal or molecule in each functional, in our DFT code, 8 runs (1 to 2 atoms): 5 to 16 s each on 8 vCPUs (AMD EPYC).", "a search for single sites' forms with the learned potential PET-OMat-S 1.0, which only proposes structures, 2 runs (108 atoms): 47 to 50 s each on 4 vCPUs (AMD EPYC).", "r²SCAN relaxations of one site, in our DFT code, 2 runs (108 atoms): 37 to 104 s each on 8 vCPUs (AMD EPYC 9755, Intel Xeon Platinum 8375C)."]}